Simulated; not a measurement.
{"formula": "Li2MnCl6", "space_group": "P2_1/c", "property": "Bader charges", "method": {"name": "r²SCAN+U (U = 1.7 eV on Mn), with Bader's analysis of the density", "program": "our DFT code", "known_error": "In our tests on over 100 crystals, our DFT code's and VASP's mean charges of an element differed by 0.01 e in the median, and by about 0.3 e at most, in perchlorates, where our DFT code's match a calculation with all the electrons."}, "notes": ["A Bader charge is not an oxidation state: in a salt it's usually smaller, and in an alloy it also counts how the atoms share the space.", "Our own script averages the atoms' charges, and gives any maximum of the density on a bond between two like atoms of a non-metal or metalloid to those atoms.", "The remaining notes are on the crystal's structure and ground state.", "In our tests on five chlorides and bromides, the gap in r²SCAN with a U was up to 1.5 eV too narrow.", "r²SCAN+U can choose the wrong magnetic order, or give one to a crystal that really has none."], "structure": {"cell": {"a": 6.109, "b": 6.634, "c": 11.266, "beta": 121.28}, "sites": [["Li", "4e", 0.3452, 0.134, 0.839], ["Mn", "2a", 0, 0, 0], ["Cl", "4e", 0.0979, 0.2093, 0.4296], ["Cl", "4e", 0.2444, 0.6791, 0.4364], ["Cl", "4e", 0.3567, 0.0431, 0.2198]], "relaxed_in": "r²SCAN+U (U = 1.7 eV on Mn)", "starting_structure": "a calculated one from the Alexandria database"}, "values": {"mean_charges_e": {"Li": 0.92, "Mn": 1.67, "Cl": -0.58}, "mean_basin_volumes_Å3": {"Li": 4.0, "Mn": 8.4, "Cl": 29.8}}, "ground_state": {"method": "r²SCAN+U", "program": "our DFT code", "energy_above_hull_meV_per_atom": 37, "magnetic_order": "ferromagnetic"}, "notes_on_the_results": {"notes": ["The remaining notes are on the crystal's structure and ground state.", "Another structure of this formula, one built by analogy with a form of Ag₂ReCl₆, in space group R-3, lies 36 meV per atom below the crystal."]}, "run_times": {"this_property": ["Our DFT code, r²SCAN+U single point with Bader charges (18 atoms, 128 k-points, spin-polarised): 94 s on 16 vCPUs (Intel Xeon)."]}}